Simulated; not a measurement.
{"formula": "BiInS3", "space_group": "P2_1/m", "property": "point defect", "of": {"defect": "S on In's site"}, "method": {"name": "HSE06 supercell at one k-point, with the atoms held where r²SCAN+rVV10 left them after a search in PBEsol, and corrected for its size", "program": "VASP 6.6.1, with our DFT code for the band gap and the permittivities, and pydefect 0.10.1 for the correction", "known_error": "This sort of defect wasn't checked systematically, but donors' levels deeper than 0.1 eV were 0.3 eV from measured ones on average, and anion vacancies' 0.5 eV."}, "notes": ["Charges from +3 to −1 were calculated, in a supercell of 50 atoms whose images lie 10.2 Å apart. There, at one mean-value k-point, away from Γ, VASP relaxed 18 defect structures with PBEsol, and then, with r²SCAN+rVV10, the best at each charge that the defect held. A relaxation stops, often at its first step in the second functional, once it is predicted to gain under 4 meV more in the first or 8 meV in the second, and that gain is counted. One that runs out of steps may have up to 50 meV left. The size correction (after Kumagai and Oba) uses a static permittivity of 14 to 48 by axis.", "Only the nearest neighbours are listed, so longer bonds may be left out.", "The remaining notes are on the crystal's structure and ground state.", "Without spin–orbit coupling, the gap in r²SCAN+rVV10 of a compound of Pb, Bi or Po can be far wider than the real one, as it is in PbTe and Bi₂Te₃.", "With spin–orbit coupling a gap in r²SCAN+rVV10 is usually too narrow, so it needn't be nearer the real one than the gap without."], "caution": "Some of these results are doubtful; see the notes after them.", "structure": {"cell": {"a": 6.535, "b": 3.887, "c": 9.791, "beta": 92.66}, "sites": [["Bi", "2e", 0.1092, 0.25, 0.3512], ["In", "2e", 0.7436, 0.25, 0.9946], ["S", "2e", 0.0713, 0.25, 0.851], ["S", "2e", 0.4269, 0.25, 0.1474], ["S", "2e", 0.748, 0.25, 0.4799]], "relaxed_in": "r²SCAN+rVV10", "starting_structure": "a calculated one from the Materials Project"}, "values": {"host_band_gap_eV": 1.97, "stable_charges": [1, 0, -1], "transition_levels": [{"charges": "+1/0", "above_valence_band_eV": 0.96, "below_conduction_band_eV": 1.01}, {"charges": "0/-1", "above_valence_band_eV": 1.01, "below_conduction_band_eV": 0.96}]}, "ground_state": {"method": "r²SCAN+rVV10", "program": "our DFT code", "energy_above_hull_meV_per_atom": 29, "magnetic_order": "none"}, "notes_on_the_results": {"notes": ["VASP then ran HSE06 on three of the defect's structures and on the perfect cell, with the atoms held. Those are the states that were stable in r²SCAN or might become so, and the hybrid hasn't tested any other charge. The valence-band top is the perfect cell's highest level, moved by r²SCAN's step from its k-point to the true top, and the gap of 2.0 eV is HSE06's by our DFT code. These values leave out spin–orbit coupling, which narrows the ground state's gap by 0.50 eV.", "As the Fermi level rises through the gap, the defect's charge goes from +1 to 0, then −1. (+1/0) lies 0.96 eV above the valence-band top and 1.01 eV below the conduction-band bottom. (0/−1) lies 1.01 eV above the valence-band top and 0.96 eV below the conduction-band bottom.", "Counting from the valence-band top, the study from r²SCAN+rVV10's energies, in the same gap, has (+1/0) at 0.79 eV; (0/−1) at 1.05 eV.", "At a charge of +1, it has 3 S at 2.11 to 2.18 Å, where In had 6 S at 2.61 to 2.71 Å (of which 3 S are now 2.95 to 3.10 Å away), and lies 0.4 Å off the site. At a charge of 0, with one unpaired electron and 64% of the atoms' spin on two S, it has 2 S at 2.07 Å, where In had 6 S at 2.61 to 2.71 Å (of which 4 S are now 2.92 to 3.17 Å away), and lies 0.5 Å off the site. At a charge of −1, it has 2 S at 2.10 Å, where In had 6 S at 2.61 to 2.71 Å (of which 4 S are now 3.03 to 3.36 Å away), and lies 0.5 Å off the site.", "At a charge of +1, HSE06 leaves a force of 0.8 eV/Å, net of any in the perfect cell, on an atom, so that state might gain up to some tenths of an eV by relaxing.", "The charge 0 is stable by only 0.03 eV, which is within this method's error, so it may not be stable at all.", "The remaining notes are on the crystal's structure and ground state.", "The crystal lies 29 meV per atom above another structure of this formula, one built by analogy with a form of InSbS₃, in space group Pnma."]}, "run_times": {"this_property": ["Our DFT code, r²SCAN single point, 2 runs (10 atoms): 7 s (36 k-points) and 39 s (150 k-points) on 4 vCPUs.", "Our DFT code, r²SCAN single point with band energies (10 atoms, 36 k-points, bands at 102 k-points): 7 s on 16 vCPUs (Intel Xeon).", "Our DFT code, r²SCAN single point with band energies, 4 runs (10 atoms): from 8 s (72 k-points, bands at 4 k-points) to 15 s (36 k-points, bands at 46 k-points) on 4 vCPUs (Intel Xeon), summing to 48 s.", "Our DFT code, HSE06 single point with band energies (10 atoms, 36 k-points, bands at 5 k-points): 73 s on 16 vCPUs (AMD EPYC).", "Our DFT code, r²SCAN DFPT Γ-point phonons, permittivity and Born charges with their ground state (10 atoms, 60 k-points, further k-points of its own for the field's response): 84 s on 4 vCPUs (AMD EPYC 9R45).", "pydefect, finite-size charge corrections, 19 runs: 2 to 3 s each on 4 vCPUs, summing to 44 s.", "Its runs, timed or not, include those on the perfect crystal, and the semilocal search for the defect's structures."]}}